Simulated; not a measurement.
{"formula": "CmV(PO4)2", "space_group": "C2", "property": "relaxed structure and formation energy", "method": {"name": "r²SCAN+U (U = 1 eV on V)", "program": "dft", "known_error": "On oxides and halides with a U in our tests, it missed measured formation enthalpies by 0.03 eV per atom and volumes by 1% on average."}, "notes": ["DFT took every step of the relaxation. No distortion of lower symmetry was looked for, except any that an order of spins or orbitals brings, so the crystal may be unstable against one.", "The values with spin–orbit coupling rest on a further run, with no atom moved and the spins started along c. All the others leave it out. With Pa to Cm we haven't tested the coupling's effect on the formation energy against measurement, and it can differ much between functionals and between programs.", "The hull is built from a list of measured and predicted phases of these elements, in the same method. Most of those were relaxed by a learned potential and then loosely by DFT, which in a few left the potential's cell as it was.", "The energies of the metals with a U, and of O₂, F₂ and Cl₂, each have a shift that is fitted to measured formation enthalpies.", "The density takes Cm's mass number as 247.", "A label such as O1 counts that element's sites, in the structure's order.", "Our list of phases has no other structure of this formula, so none was compared.", "Nearly all the compounds of Cm from which the hull is built are copies of like elements' compounds, so a missing competing phase is likelier than usual.", "Curium has no stable isotope, so this crystal is radioactive.", "Its gap is called direct or indirect in the zone of the magnetic cell, which is twice as large as the crystal's primitive cell and folds its bands.", "In our tests on oxides, the gap in r²SCAN with a U missed measured ones by 0.5 eV on average, and was about as often too wide as too narrow.", "r²SCAN+U can choose the wrong magnetic order, or give one to a crystal that really has none."], "caution": "Some of these results are doubtful; see the notes after them.", "structure": {"cell": {"a": 7.857, "b": 5.233, "c": 7.129, "beta": 92.96}, "sites": [["Cm", "2a", 0, 0, 0], ["V", "2b", 0, 0.951, 0.5], ["P", "4c", 0.1334, 0.445, 0.2738], ["O", "4c", 0.0048, 0.222, 0.2952], ["O", "4c", 0.041, 0.7061, 0.27], ["O", "4c", 0.2071, 0.3941, 0.0811], ["O", "4c", 0.2399, 0.9365, 0.5591]], "relaxed_in": "r²SCAN+U (U = 1 eV on V)", "before_relaxation": {"source": "a guess, made by putting other elements into another crystal's structure, with its cell estimated from like compounds, by learned potentials and a fit to DFT's volumes", "space_group": "C2", "cell": {"a": 7.865, "b": 5.22, "c": 7.027, "beta": 92.28}, "sites": [["Cm", "2a", 0, 0, 0], ["V", "2b", 0, 0.9454, 0.5], ["P", "4c", 0.1356, 0.4438, 0.2711], ["O", "4c", 0.0072, 0.2191, 0.2922], ["O", "4c", 0.0418, 0.7051, 0.2655], ["O", "4c", 0.213, 0.3936, 0.0771], ["O", "4c", 0.2403, 0.937, 0.5582]]}}, "values": {"formation_energy_eV_per_atom": -2.889, "energy_above_hull_meV_per_atom": 26, "band_gap_eV": 1.77, "gap_is_direct": true, "least_direct_gap_eV": 1.77, "density_g_per_cm3": 5.54, "volume_Å3_per_atom": 12.2, "magnetic_order": "antiferromagnetic", "kind_of_order_is_decided_in_this_method": false, "net_moment_μB_per_formula_unit": 0.0, "formation_energy_with_spin_orbit_eV_per_atom": -2.88, "band_gap_with_spin_orbit_eV": 1.76, "dimensions_of_bonding": 3, "is_polar": true, "nearest_neighbours_Å": {"P–O": 1.51, "V–O": 1.91, "Cm–O": 2.4}, "neighbours": {"Cm": "8 O at 2.40 to 2.67 Å", "V": "6 O (2 at 1.91, 2 at 2.04 and 2 at 2.12 Å) [VO₆ octahedron, uneven bonds, angles 82 to 106°]", "P": "4 O at 1.51 to 1.56 Å", "O1 and O2": "1 P at 1.55 to 1.56 Å, 1 V at 2.04 to 2.12 Å (P–O–V 128 to 129°) and 1 Cm at 2.40 to 2.47 Å", "O3": "1 P at 1.54 Å and 2 Cm at 2.46 and 2.67 Å", "O4": "1 P at 1.51 Å and 1 V at 1.91 Å (P–O–V 141°)"}, "shortest_distances_of_other_pairs_Å": {"Cm–V": 3.57}, "lowest_mixture_of_other_formulas": [{"formula": "CmPO4", "space_group": "P2_1/c", "share_of_atoms": 0.5, "formation_energy_eV_per_atom": -3.256, "structure_is_by_analogy": true}, {"formula": "VPO4", "space_group": "Cmcm", "share_of_atoms": 0.5, "formation_energy_eV_per_atom": -2.574, "structure_is_from": "the Materials Project"}], "energy_above_that_mixture_meV_per_atom": 26}, "notes_on_the_results": {"notes": ["Through its 8 O, Cm shares edges with 2 V and 2 P, and corners with 4 Cm and 4 P. Through its 6 O, V shares edges with 2 Cm, and corners with 6 P. Through its 4 O, P shares an edge with 1 Cm, and corners with 2 Cm and 3 V.", "The formation energy is relative to antiferromagnetic distorted double hcp Cm, V's fitted energy, black P (measured enthalpies usually start from red P or else from white P, which lies higher) and O₂'s fitted energy.", "The relaxed crystal is itself among the listed phases, one built by analogy with a form of GdVP₂O₈.", "The magnetic order is undecided, since the lowest states are too close to rank with confidence.", "The gap depends on the order: in r²SCAN+U and on the same k-points, another state, with a net moment of 5.0 μB per formula unit, has a gap that is 0.06 eV narrower.", "Occupations of the d shells' natural orbitals, out of 1 for each spin, with U = 1 eV on V: V, majority 0.99 × 2, 0.24, 0.20, 0.15 and minority 0.21, 0.17, 0.10, 0.07, 0.05.", "The electrons with a U may settle in several states, and this is the lowest that a search found in this cell."]}, "run_times": {"relaxation_and_ground_state": ["r²SCAN+U single point, 12 runs (spin-polarised): from 41 s (12 atoms, 60 k-points) to 1.7 min (12 atoms, 128 k-points, light settings) on 4 vCPUs (Intel Xeon), summing to 13 min.", "r²SCAN+U single point, 9 runs (spin-polarised): from 22 s (24 atoms, 30 k-points, light settings) to 70 s (12 atoms, 288 k-points) on 16 vCPUs (Intel Xeon), summing to 5.4 min.", "r²SCAN+U search for the lowest filling of the orbitals, 2 runs (spin-polarised, light settings): 30 s (24 atoms, 12 k-points) and 56 s (12 atoms, 18 k-points) on 4 vCPUs (Intel Xeon).", "r²SCAN+U relaxation, 3 runs (spin-polarised): from 65 s (12 atoms, 60 k-points, 9 steps) to 4.8 min (24 atoms, 144 k-points, 5 steps) on 16 vCPUs (Intel Xeon), summing to 8.0 min.", "r²SCAN+U single point with band energies, 3 runs (24 atoms, spin-polarised): from 25 s (24 k-points, bands at 12 k-points) to 2.6 min (144 k-points, bands at 85 k-points) on 16 vCPUs (Intel Xeon), summing to 4.0 min.", "r²SCAN+U+SOC single point with band energies (24 atoms, 24 k-points, bands at 12 k-points): 4.8 min on 16 vCPUs (Intel Xeon).", "Together these used 6.9 vCPU-hours."]}}